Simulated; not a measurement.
{"formula": "Ta3WB4", "space_group": "Amm2", "property": "relaxed structure and formation energy", "method": {"name": "r²SCAN", "program": "dft", "known_error": "On alloys and other crystals with few anions or none in our tests, it missed measured formation enthalpies by 0.05 eV per atom and volumes by 1.5% on average. Its competing phases and elements may have used one too. Put on one zero, their energies agreed within 0.13 meV per atom in nine of ten, but about one magnetic run in fifty ended in another state."}, "notes": ["A learned potential took the relaxation's first steps, and DFT finished it. No distortion of lower symmetry was looked for, except any that an order of spins or orbitals brings, so the crystal may be unstable against one.", "The values with spin–orbit coupling rest on a further run, with no atom moved. All the others leave it out.", "The hull is built from a list of measured and predicted phases of these elements, in the same method. Most of those were relaxed by a learned potential and then loosely by DFT, which in a few left the potential's cell as it was.", "In our tests the cohesive energies of 22 transition metals missed by 0.4 eV per atom on average, and a compound carries its elements' errors in proportion.", "The states at the Fermi level are averaged over about 0.1 eV.", "A label such as Ta1 counts that element's sites, in the structure's order.", "The formation energy is relative to bcc Ta, bcc W and α-rhombohedral B."], "structure": {"cell": {"a": 6.276, "b": 3.251, "c": 8.613}, "sites": [["Ta", "2a", 0, 0, 0], ["Ta", "4c", 0.2525, 0, 0.2915], ["W", "2b", 0.5, 0, 1.001], ["B", "2a", 0, 0, 0.7062], ["B", "2b", 0.5, 0, 0.7046], ["B", "4c", 0.2516, 0, 0.5844]], "relaxed_in": "r²SCAN", "before_relaxation": {"source": "a calculated one, made by putting other elements into a structure from the Materials Project or the Crystallography Open Database and relaxing it with the learned potential PET-OMat", "space_group": "Amm2", "cell": {"a": 6.308, "b": 3.264, "c": 8.64}, "sites": [["Ta", "2a", 0, 0, 0], ["Ta", "4c", 0.2522, 0, 0.2913], ["W", "2b", 0.5, 0, 0.9998], ["B", "2a", 0, 0, 0.7054], ["B", "2b", 0.5, 0, 0.7039], ["B", "4c", 0.2517, 0, 0.5844]]}}, "values": {"formation_energy_eV_per_atom": -0.764, "energy_above_hull_meV_per_atom": 1, "cohesive_energy_eV_per_atom": 7.84, "band_gap_eV": 0.0, "states_at_fermi_level_per_eV_per_atom": 0.27, "unenhanced_sommerfeld_coefficient_mJ_per_K2_per_mol_of_atoms": 0.64, "density_g_per_cm3": 14.55, "volume_Å3_per_atom": 10.98, "magnetic_order": "none", "formation_energy_with_spin_orbit_eV_per_atom": -0.763, "band_gap_with_spin_orbit_eV": 0.0, "states_at_fermi_level_with_spin_orbit_per_eV_per_atom": 0.28, "dimensions_of_bonding": 3, "is_polar": true, "nearest_neighbours_Å": {"B–B": 1.87, "W–B": 2.36, "Ta–B": 2.37}, "neighbours": {"Ta1": "7 B (4 at 2.38, 2 at 2.41 and 1 at 2.53 Å), 8 Ta (4 at 2.89, 2 at 2.97 and 2 at 3.25 Å) and 2 W at 3.14 Å", "Ta2": "7 B at 2.37 to 2.52 Å, 3 W (2 at 2.88 and 1 at 2.95 Å) and 7 Ta at 2.89 to 3.25 Å", "W": "7 B (4 at 2.36, 2 at 2.39 and 1 at 2.55 Å), 8 Ta (4 at 2.88, 2 at 2.95 and 2 at 3.14 Å) and 2 W at 3.25 Å", "B1": "2 B at 1.90 Å (113° apart) and 7 Ta (4 at 2.39, 2 at 2.41 and 1 at 2.53 Å)", "B2": "2 B at 1.87 Å (113° apart), 4 Ta at 2.37 Å and 3 W (2 at 2.39 and 1 at 2.55 Å)", "B3": "2 B at 1.87 and 1.90 Å (113° apart), 2 W at 2.36 Å and 5 Ta (2 at 2.38, 2 at 2.41 and 1 at 2.52 Å)"}, "lowest_mixture_of_other_formulas": [{"formula": "Ta4WB5", "space_group": "Cmcm", "share_of_atoms": 0.833, "formation_energy_eV_per_atom": -0.788, "structure_is_from": "our own calculations"}, {"formula": "TaWB2", "space_group": "Amm2", "share_of_atoms": 0.167, "formation_energy_eV_per_atom": -0.642, "structure_is_by_analogy": true}], "energy_above_that_mixture_meV_per_atom": 1}, "notes_on_the_results": {"notes": ["Another structure of this formula, one built by analogy with a form of Ti₃MoB₄, in space group Pm, lies 1 meV per atom below the crystal, which counts as a tie, and has nearly the same volume.", "No lower state came from starting with parallel or opposed spins."]}, "run_times": {"relaxation_and_ground_state": ["r²SCAN single point, 10 runs: from 6 s (8 atoms, 400 k-points, light settings) to 74 s (16 atoms, 192 k-points, spin-polarised, light settings) on 4 vCPUs, summing to 3.8 min.", "r²SCAN single point (16 atoms, 200 k-points, spin-polarised, light settings): 10 s on 16 vCPUs (AMD EPYC).", "r²SCAN relaxation, 2 runs (8 atoms): 9 s (432 k-points, 5 steps) and 26 s (1,024 k-points, 4 steps) on 4 vCPUs (AMD EPYC).", "r²SCAN single point with band energies (8 atoms, 540 k-points, bands at 396 k-points): 30 s on 4 vCPUs (Intel Xeon Platinum 8488C).", "r²SCAN single point with density of states (8 atoms, 300 k-points, 2,400-point k-mesh for the density of states): 23 s on 4 vCPUs (Intel Xeon 6975P-C).", "r²SCAN+SOC single point with density of states (8 atoms, 300 k-points, 2,400-point k-mesh for the density of states): 4 s on one H100 GPU.", "Together these used 24 vCPU-minutes and 4 s of an H100."]}}